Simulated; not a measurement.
{"film": "amorphous In–Ga–Zn oxide (In:Ga:Zn = 1:4:1)", "defect": "two H in an oxygen vacancy", "method": "Plane-wave PAW DFT in VASP 6.6.1, with the potentials In_d, Ga_d_GW, Zn, O and H, at 450 eV, in a periodic amorphous cell of about 72 metal atoms, made self-consistent at the one k-point (¼, ¼, ¼). Each run begins with a rough one in PBEsol, which in a charged cell gives a BRMIX warning, as it starts from neutral atoms. Every run is a single point at a structure that r²SCAN relaxed in our DFT code, in a cell that a learned potential had quenched. A defect's structure is a minimum from a search about one site. It needn't be the lowest there, nor its charge the stable one. The cell has one defect for about 100 O, and a uniform background cancels any charge. Its O are matched to the perfect film's by the least movement, which also names any vacant site, and a distance from the defect is from the nearest of that site and its H. r²SCAN and LAK are meta-GGAs, and HSE06 is a screened hybrid. A quadrupole coupling, as NMR sees it, is C_Q = eQV_zz/h, where V_zz is the largest principal value in size of the electric field gradient at the nucleus, with the atoms at rest and no spin. η is that tensor's asymmetry, from 0 to 1, and near 1 the sign of C_Q means little. Q is 2.85783 for ²H, −25.58 for ¹⁷O, 772 for ¹¹⁵In, 107 for ⁷¹Ga and 122 for ⁶⁷Zn, in mb (Pyykkö, Mol. Phys. 116, 1328, 2018), the last good to 8%. The cores are frozen, so their polarisation is left out. The atoms described are any H, any hydroxyl's O, the nearest metal to any H on metal and, where electrons are trapped, the nearby metal or pair of metals whose spheres gain most s electrons in r²SCAN. Beside an H, those must also match the metals that hold the electrons in our DFT code. If that leaves no O or no metal, the most changed one is added, which is that within 4 Å whose 1s level the defect moves most, up or down. In, Ga and Zn count as bonded to O within 2.65, 2.35 and 2.5 Å, and to H within 2.45, 2.2 and 2.25, and H to O within 1.3.", "film's_making": "The film is modelled by 8 cubic, periodic and stoichiometric cells of 174 atoms, with no surface and no hydrogen of their own. A learned potential cooled each from a melt, at 10 K/ps from 1,900 to 700 K, at no pressure. r²SCAN relaxed the cells to zero pressure, though a cube keeps a shear stress of about 1 GPa, and aged them: it put a vacancy (neutral, and +2) or a proton at each O, or a hydride beside each metal atom, relaxed, undid that and relaxed again, and kept any form that was over 0.04 eV lower with no O–O or metal–metal bond. A wider search can still find lower ones. A sputtered or ALD film isn't made so, and its structure may differ.", "known_errors": "Against PySCF's r²SCAN with all electrons in 11 small molecules, the gradients at In, Ga and Zn were on average 10 to 12% too small with the usual potentials, and 2 to 4% with semicore ones, which free the next s and p shells. With either they were about 4% too small at O, and 3% too large at H. In four cells of amorphous InGaZnO₄, semicore potentials raised In's by 10%, Ga's by 9% and Zn's by 4%. No value here is corrected for that. In five defects' cells with the usual potentials, a cutoff of 600 eV or four k-points moved an element's in r²SCAN by under 1% on average. No larger cell was tried, and no second code has repeated a film.", "lab_check": "Against seven measured couplings of Zn, Ga and O in crystalline oxides and hydroxides, r²SCAN's median miss was 20%, which misses our bar of 15%, LAK's 20% and HSE06's 18%. r²SCAN's were 20 to 26% too small at three Ga, 43% at the one Zn, and up to 17% too large at three O. With semicore potentials, which we tried afterwards, its median miss was 18%. We found none at In or H, or in a film.", "series": "Quadrupole couplings: pairs of H in oxygen vacancies in amorphous In–Ga–Zn oxide (In:Ga:Zn = 1:4:1)", "cell": {"name": "cell 7, site 161", "atoms_with_no_defect": "In12 Ga48 Zn12 O102", "side_Å": 12.89, "film's_density_g/cm³": 5.53}, "charge": "+2", "hydrogen_is": "one H on metal and a hydroxyl", "metals_about_the_vacant_site_in_the_perfect_film": "InGaZn2", "atoms_within_4_Å_of_the_defect_or_described_below,_by_their_numbers_in_this_cell,_xyz_in_Å": "the vacant site: -0.03 -0.52 0.39; H 173: 0.00 0.00 0.00; H 174: 0.89 0.01 2.92; O 124: 0.38 0.84 2.90; Zn 62: 0.57 1.20 1.02; Zn 71: -1.59 0.55 -0.33; O 152: 0.93 -1.98 1.43; Ga 35: -0.87 -1.93 1.87; O 118: 0.99 -0.75 5.16; In 10: 1.40 -2.14 -0.60; O 102: -2.28 -0.59 1.19; O 93: 3.17 -0.83 2.62; Ga 55: 2.70 -0.33 4.54; Ga 57: -0.95 0.37 4.62; Zn 66: 1.22 2.32 4.07; O 136: -1.42 -1.06 3.52; O 149: 2.99 1.41 3.82; O 94: -1.61 -0.25 -2.13; O 141: -0.36 2.71 0.28; O 110: 1.29 1.48 -1.97; O 119: -1.69 -2.82 0.36; Ga 49: 3.53 0.98 2.07; O 101: 2.43 1.64 0.75; Ga 20: 2.82 1.03 -0.99; O 143: -0.12 1.83 5.33; O 85: 3.06 -0.74 -0.62; In 3: 0.08 0.13 -3.27; Ga 53: 0.42 3.00 -1.38; O 139: 1.34 -1.50 -2.65; Ga 50: 2.82 -2.60 2.01; O 90: -2.91 1.80 -0.91; Ga 23: -3.29 -1.93 0.27; O 162: 0.09 -3.53 -1.55; O 113: -2.31 1.54 3.59; Zn 61: -1.42 -2.71 4.52; Ga 33: -3.14 0.20 2.65", "about_this_form": ["This form is a minimum in r²SCAN, but not in HSE06. Relaxing it in HSE06 in our DFT code led to another structure, with a move of 0.7 Å. All values here, HSE06's included, are at r²SCAN's structure."], "nuclei": [{"nucleus": "²H of atom 173", "is": "an H on metal", "neighbours_(and_how_many_O_each_metal_has)": "Zn at 1.67 Å (3 O), Zn at 1.71 Å (3 O); nearest O at 2.62 and 2.64 Å", "C_Q_MHz": {"r²SCAN": -0.041, "LAK": -0.042, "HSE06": -0.043}, "η": {"r²SCAN": 0.66, "LAK": 0.66, "HSE06": 0.64}}, {"nucleus": "²H of atom 174", "is": "a hydroxyl's H", "neighbours_(and_how_many_O_each_metal_has)": "nearest O at 0.968 and 2.37 Å; its O has Zn at 1.92 Å (3 O), Zn at 2.06 Å (4 O), Ga at 2.22 Å (6 O)", "C_Q_MHz": {"r²SCAN": 0.289, "LAK": 0.289, "HSE06": 0.291}, "η": {"r²SCAN": 0.03, "LAK": 0.03, "HSE06": 0.03}}, {"nucleus": "¹⁷O of atom 124", "is": "a hydroxyl's O", "neighbours_(and_how_many_O_each_metal_has)": "Zn at 1.92 Å (3 O), Zn at 2.06 Å (4 O), Ga at 2.22 Å (6 O); H at 0.968 Å", "from_the_defect_Å": 0.97, "in_the_perfect_film": "Zn at 1.88 Å (4 O), Ga at 1.89 Å (5 O), Zn at 1.99 Å (4 O), Ga at 2.15 Å (5 O)", "moved_from_there_Å": 0.44, "in_the_perfect_film_in_r²SCAN": {"C_Q_MHz": -1.56, "η": 0.67}, "C_Q_MHz": {"r²SCAN": -6.64, "LAK": -7.02, "HSE06": -6.63}, "η": {"r²SCAN": 0.62, "LAK": 0.55, "HSE06": 0.63}}, {"nucleus": "⁶⁷Zn of atom 62", "is": "the nearest metal to an H on metal", "neighbours": "O at 1.92, 1.92 and 1.93 Å; H at 1.67 Å; nearest metal Zn at 2.62 Å", "from_the_defect_Å": 1.67, "in_the_perfect_film": "O at 1.88, 1.96, 1.96 and 1.97 Å; nearest metal Zn at 2.86 Å", "moved_from_there_Å": 0.29, "in_the_perfect_film_in_r²SCAN": {"C_Q_MHz": 14.8, "η": 0.46}, "C_Q_MHz": {"r²SCAN": 10.2, "LAK": 10.2, "HSE06": 10.4}, "η": {"r²SCAN": 0.7, "LAK": 0.7, "HSE06": 0.71}}], "other_atoms_within_4_Å": {"columns": "the atom (and its neighbours), its distance from the defect in Å, C_Q in MHz in the perfect film in r²SCAN, the same here in r²SCAN, LAK and HSE06, and η here in r²SCAN", "rows": ["Zn 71 (3 O and 1 H, was 5 O) 1.71 -29.1 -24.2 -24.6 -25.2 0.88", "O 152 (InGa2, was InGa3) 2.04 2.48 5.45 5.18 5.62 0.60", "Ga 35 (5 O, was 6 O) 2.21 -9.3 8.2 8.4 8.5 0.78", "O 118 (Ga3) 2.37 5.36 6.13 5.79 6.33 0.57", "In 10 (5 O, was 6 O) 2.38 117 273 269 290 0.48", "O 102 (Ga3Zn) 2.39 -2.31 -1.38 -1.27 -1.47 0.84", "O 93 (Ga3) 2.45 6.08 4.56 4.41 4.64 0.74", "Ga 55 (5 O) 2.45 -18.9 19.7 19.9 20.4 0.50", "Ga 57 (6 O, was 5 O) 2.53 -31.9 -39.8 -40.4 -41.3 0.19", "Zn 66 (4 O) 2.60 40.1 37.8 38.5 38.0 0.37", "O 136 (Ga3Zn) 2.61 -3.04 -3.87 -3.72 -4.01 0.66", "O 149 (Ga2Zn2) 2.68 3.08 -2.73 -2.69 -2.78 0.71", "O 94 (In2GaZn, was InGaZn) 2.68 3.92 3.88 3.59 4.02 0.90", "O 141 (Ga2Zn, was Ga2Zn2) 2.75 4.45 4.72 4.45 4.90 0.60", "O 110 (InGa2) 2.78 5.33 5.73 5.36 5.93 0.21", "O 119 (Ga3) 2.84 4.97 5.21 4.93 5.38 0.12", "Ga 49 (4 O) 2.93 22.1 19.2 19.1 20.0 0.58", "O 101 (Ga2Zn) 3.03 3.49 3.86 3.53 4.01 0.87", "Ga 20 (4 O) 3.16 12.1 12.4 12.6 12.8 0.34", "O 143 (InGaZn) 3.19 5.73 5.86 5.45 6.07 0.42", "O 85 (InGaZn) 3.21 4.71 4.47 4.22 4.63 0.27", "In 3 (6 O) 3.27 250 240 238 250 0.95", "Ga 53 (4 O) 3.33 -4.3 -4.7 -4.8 -4.8 0.66", "O 139 (In2Ga2) 3.33 -2.86 -2.56 -2.52 -2.62 0.85", "Ga 50 (5 O) 3.38 -14.3 -15.3 -15.5 -15.7 0.18", "O 90 (InGaZn) 3.53 5.57 5.62 5.20 5.81 0.30", "Ga 23 (4 O) 3.55 20.7 24.3 24.3 25.4 0.47", "O 162 (InGa2) 3.58 4.95 5.18 4.77 5.44 0.15", "O 113 (Ga3) 3.61 5.09 5.59 5.25 5.81 0.69", "Zn 61 (4 O) 3.91 -22.4 -26.4 -26.5 -27.6 0.42", "Ga 33 (5 O) 3.91 21.5 22.1 22.4 22.8 0.65"]}, "run_times": ["r²SCAN ground state, with core levels and field gradients, in VASP, 2 runs (174 to 175 atoms): 775 to 881 s each on 16 vCPUs (AMD EPYC).", "LAK ground state, with core levels and field gradients, in VASP (175 atoms): 743 s on 16 vCPUs (Intel Xeon).", "HSE06 ground state, with core levels and field gradients, in VASP (175 atoms): 2,941 s on 16 vCPUs (AMD EPYC)."]}